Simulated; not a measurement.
{"formula": "CsCeSiSe4", "space_group": "P2_12_12_1", "property": "effective masses", "method": {"name": "r²SCAN+rVV10 without spin–orbit coupling or phonons, as the bare bands' conductivity masses, averaged over each edge's carriers at 300 K", "program": "The DFT code and BoltzTraP2 26.3.1"}, "notes": ["A carrier's mass is the harmonic mean over directions.", "The distance to the next band is the least at one k-point, among the states within 0.1 eV of the edge.", "A density-of-states mass is that of one band with both spins which would hold as many carriers.", "Spin–orbit coupling splits a degenerate valence top, and can make the holes' density-of-states mass lighter.", "The moments are held in their order, which a real crystal may have lost at 300 K. Another order, even of nearly the same energy, can halve or double a heavy mass.", "Values are capped at 50 mₑ. A heavier mass is only rough, and the interpolation's noise can make it far too light.", "Coordinates of k are in the reciprocal axes of the conventional cell.", "The remaining notes are on the crystal's structure and ground state.", "r²SCAN leaves the 4f electron of trivalent Ce at the Fermi level, which can make an insulator a metal. A partly filled 4f shell has several states in r²SCAN, and a calculation can end in one that is up to 0.1 eV per atom above the lowest.", "r²SCAN+rVV10 can choose the wrong magnetic order, or give one to a crystal that really has none."], "caution": "Some of these results are doubtful; see the notes after them.", "structure": {"cell": {"a": 6.703, "b": 7.066, "c": 18.278}, "sites": [["Cs", "4a", -0.0024, 0.0081, 0.0329], ["Ce", "4a", 0.2084, 0.5198, 0.7256], ["Si", "4a", 0.214, 0.0169, 0.3383], ["Se", "4a", 0.0519, 0.5135, 0.087], ["Se", "4a", 0.067, 0.7438, 0.8604], ["Se", "4a", 0.1037, 0.2525, 0.8533], ["Se", "4a", 0.1228, 0.0594, 0.2196]], "relaxed_in": "r²SCAN+rVV10", "starting_structure": "a calculated one from the Materials Project"}, "values": {"electron_mass_mₑ": "over 50", "electron_masses_by_direction_mₑ": {"along b": 24, "along a": "over 50", "along c": "over 50"}, "electron_density_of_states_mass_mₑ": 16, "effective_density_of_conduction_states_at_300_K_per_cm3": 1.6e+21, "conduction_bottom_at": "near k = (0.12, 0, 0.08)", "distance_to_the_next_conduction_band_of_its_spin_eV": 0.0, "distance_to_the_conduction_bottom_of_the_other_spin_eV": 0.69, "hole_mass_mₑ": "over 50", "hole_masses_by_direction_mₑ": {"along b": 27, "along a": "over 50", "along c": "over 50"}, "hole_density_of_states_mass_mₑ": 14, "effective_density_of_valence_states_at_300_K_per_cm3": 1.3e+21, "valence_top_at": "zone-boundary point k = (0.5, 0, 0.5)", "distance_to_the_next_valence_band_of_its_spin_eV": 0.0, "distance_to_the_valence_top_of_the_other_spin_eV": 1.08}, "ground_state": {"method": "r²SCAN+rVV10", "program": "dft", "energy_above_hull_meV_per_atom": 0, "magnetic_order": "ferromagnetic", "kind_of_order_is_decided_in_this_method": false}, "notes_on_the_results": {"notes": ["Electrons, whose edge lies at a point near k = (0.12, 0, 0.08): 24.1 mₑ along b, 91 along a and 1100 along c, with a harmonic mean of 56. Their density-of-states mass, that of one band with both spins which would hold as many carriers as all their valleys do, is 16.0 mₑ. At the edge's own wavevector, the next band of its spin lies 0.01 eV higher. Among the states within 0.1 eV of the edge, that vertical distance falls to zero. The other spin's edge lies about 0.69 eV higher.", "The valence band comes within 0.02 eV of its top at a point near k = (0.12, 0, 0.08) too.", "Holes, whose edge lies at the zone-boundary point k = (0.5, 0, 0.5): 27.3 mₑ along b, 410 along a and 18000 along c, with a harmonic mean of 77. Their band comes within 0.02 eV of that edge at a point near k = (0.12, 0, 0.08), where the gap counts as direct. Their density-of-states mass, that of one band with both spins which would hold as many carriers as all their valleys do, is 14.2 mₑ. Two bands of one spin meet at the edge, to within 5 meV. The other spin's edge lies about 1.08 eV lower.", "HSE06 puts the conduction bottom at zone-boundary point k = (0.5, 0, 0.5), so the electrons' masses may differ from these.", "HSE06 puts the valence top at Γ, so the holes' masses may differ from these.", "The gap of these bands, 0.97 eV, is well under HSE06's, 3.07, so their edges may be other states than the real ones, or have other shapes.", "The conduction band may be cerium's 4f, which r²SCAN misplaces.", "A check of the slopes at some points suggests that the interpolation makes the electrons about 12% too heavy.", "The remaining notes are on the crystal's structure and ground state.", "The magnetic order is undecided, since the lowest states are too close to rank with confidence.", "Beside the open 4f shell of trivalent Ce, the gap in r²SCAN+rVV10 usually opens at the 4f levels, and one of this size was typically a third of HSE06's in our tests."], "on_the_method": {"known_error": "We have no test on magnets or on bands as narrow as its electrons' and holes', whose masses depend strongly on the functional, and whose real carriers often hop as small polarons."}}, "run_times": {"this_property": ["r²SCAN+rVV10 single point with band energies, 5 runs (28 atoms, 60 k-points, spin-polarised): from 31 min (bands at 18 k-points) to 47 min (bands at 320 k-points) on 16 vCPUs (AMD EPYC), summing to 3.1 h.", "BoltzTraP2, band interpolation and Boltzmann transport (28 atoms, 16 bands, 24 irreducible k-points): 4 s on 4 vCPUs (AMD EPYC).", "Together these used 50 vCPU-hours."]}}